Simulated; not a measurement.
{"formula": "FrMgBr3", "space_group": "P6_3/mmc", "property": "electric field gradients and quadrupole couplings", "method": {"name": "r²SCAN+rVV10", "program": "dft", "known_error": "In our tests on 74 crystals, 83 quadrupole couplings of various elements lay typically 10% from the measured ones, and within 25% four times in five, though small ones can be far off."}, "notes": ["The gradients are for atoms at rest. Vzz is the tensor's principal value of largest size. A coupling is the size of eQVzz/h, for the isotope's tabulated quadrupole moment Q (Stone, IAEA, INDC(NDS)-0833, 2021).", "We haven't compared a gradient at Fr with measurement, so the known error doesn't cover it.", "The values leave out spin–orbit coupling.", "The remaining notes are on the crystal's structure and ground state.", "Nearly all the compounds of Fr from which the hull is built are copies of like elements' compounds, so a missing competing phase is likelier than usual.", "The gap of a halide in r²SCAN+rVV10 is typically 25 to 35% too narrow, by our tests."], "structure": {"cell": {"a": 7.637, "c": 6.469}, "sites": [["Fr", "2c", "1/3", "2/3", 0.25], ["Mg", "2a", 0, 0, 0], ["Br", "6h", 0.8396, 0.6792, 0.25]], "relaxed_in": "r²SCAN+rVV10", "starting_structure": "a guess, made by putting other elements into another crystal's structure, with its cell estimated from like compounds, by learned potentials and a fit to DFT's volumes"}, "values": {"sites": {"Fr": {"Vzz_1e21_V_per_m2": 7.7, "asymmetry": 0.0}, "Mg": {"Vzz_1e21_V_per_m2": -0.16, "asymmetry": 0.0, "isotope": "25Mg", "quadrupole_coupling_size_MHz": 0.77, "highest_NQR_line_MHz": 0.231}, "Br": {"Vzz_1e21_V_per_m2": -10.6, "asymmetry": 0.42, "Vzz_axis": "at right angles to c", "isotope": "79Br", "quadrupole_coupling_size_MHz": 79.2, "highest_NQR_line_MHz": 40.8}}}, "ground_state": {"method": "r²SCAN+rVV10", "program": "dft", "energy_above_hull_meV_per_atom": 0, "magnetic_order": "none"}, "notes_on_the_results": {"notes": ["By Löwdin's projections, Br's p orbital along the axis of Vzz holds 1.95 electrons, and the two across it 1.89 each on average. These counts move charge from anions to cations, so they compare only between sites with like neighbours, and to about 0.03 electron. In our tests an imbalance of under 0.2 electron followed the gradient poorly."]}, "run_times": {"this_property": ["r²SCAN+rVV10 single point with electric field gradients (10 atoms, 150 k-points): 34 s on 4 vCPUs (Intel Xeon).", "r²SCAN+rVV10 single point (10 atoms, 150 k-points): 42 s on 4 vCPUs (Intel Xeon).", "Together these used 5.1 vCPU-minutes."]}}